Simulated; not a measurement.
{"title": "Selective deposition: binding and first reactions of HfCl₄ [hafnium tetrachloride] on bare Cu(110)", "notation": "A star marks what is bound to the surface.", "series": [{"series": "Selective deposition: HfCl₄ [hafnium tetrachloride] on each surface", "what_changes": "the surface"}, {"series": "Selective deposition: each precursor on bare Cu(110)", "what_changes": "the precursor"}], "method": {"slab": "The slab was cut from the bulk crystal, with 6 atomic layers. The lowest 2 are held at the bulk's places. For this record DFT relaxed all but the 24 held atoms of the slab's 72 (Cu₇₂), in a periodic cell of 10.07 by 10.68 Å at 90° (1.08 nm²) that is 25 Å high.", "dft": "Plane-wave PAW DFT, with a cutoff of 510 eV (around which the plane waves fade out), a 4×4 mesh of k-points shifted from Γ by 0.5 and 0.5 of a step, Gaussian smearing of 0.2 eV and a dipole correction. Each gas is one molecule in a box, at the same cutoff. Structures were converged on r²SCAN+rVV10's own forces, to 0.03 eV/Å unless a doubt says otherwise, by our optimiser, in which a learned potential only chooses the next point. Each energy is then a single point with a search for lower electronic states, magnetic ones included. The values in optB88-vdW, rev-vdW-DF2 and RPBE are such single points on r²SCAN+rVV10's structures, and not those methods' own minima or saddles. RPBE has no dispersion term, so can put a state that dispersion binds, as it does a large adsorbed molecule, far too high.", "search_for_poses": "Poses of the whole molecule were proposed by the learned potential PET-MAD-S 1.6.0 and another learned potential, from 208 starts and by brief heating. DFT relaxed 6 of the lowest. The bound state is the lowest that stayed whole, of those and of the reactions' own starts, and a lower one may exist.", "search_for_reactions": "The sorts of reaction were chosen by rule, from the molecule's groups and the face's sites. Each was searched with the potential PET-MAD (PET-MAD-S 1.6, learned from r²SCAN without spin), with D3(BJ) added, from many docked starts at a few sites of each kind and from the lowest poses, by climbing from half-made bonds and by driving them. DFT followed the likeliest paths of the likeliest sorts, going by their tops and by how firmly their products are held. A product is its own path's, and a lower one may lie at another site. A saddle has a negative curvature in DFT, and was followed down on both sides. No barrier was searched for between the gas, the bound state and a path's own start. A lower path, or another reaction altogether, may exist.", "warnings": "The optimiser's points go through the program's interface for dynamics, which can warn of a trajectory's energy whenever the search jumps to an unrelated structure. A real change of electronic state at a given structure shows against its single point, and is then listed as a doubt.", "states": "All of these are r²SCAN+rVV10's, unless a key names another method. An atom's number is its place in the cell, and a bonded neighbour is any atom within about 1.3 times the sum of the covalent radii, which at a saddle can be a mere contact. Energies count from the surface before the step, with any arriving gas far away. An imaginary wavenumber is from DFT's curvature along a direction that the optimiser's model gave, so its size is a lower limit. Where a molecule has no bound empty level, its LUMO is a state of its box. A d band's centre is taken from 10 eV below the Fermi level to 5 eV above. The dipole is the whole cell's, and is positive where its positive end is on top. Lists of vibrations hold the other atoms still, and so can give a smaller imaginary one. Positions are those of the molecule and the atoms that hold it, with the vacuum along +z."}, "known_errors": ["This method's transition states missed our check against measurements: r²SCAN+rVV10 put 18 of 19, mostly of small molecules on silicon and metals, lower against the gas than experiments do, and was off by 0.38 eV on average (76% of their mean size, or 3.7 decades in a rate at 250 °C), and rev-vdW-DF2 by 0.30 eV (59%). A second check judged r²SCAN+rVV10's mean errors by pass marks that we fixed beforehand. Its measurements are mostly of small molecules, and its desorptions mostly of weakly bound ones, near 200 K. The 55 free-energy barriers to desorption from metals were 22% off, mostly too high, which passes, but is no better than guessing one value for all (rev-vdW-DF2 was 30% off, mostly too low, and misses). Without Au and Ag r²SCAN+rVV10's error is 32%, which would miss. The 31 on bare oxides and graphite were 18% off, which passes (rev-vdW-DF2 was 29% off, and misses). The 20 prefactors of desorption were 1.5 decades off, mostly too high, which only just passes, but is no better than guessing one value for all. The 16 free-energy barriers to a first reaction on metals were 26% off, mostly too low, which misses (rev-vdW-DF2 was 26% off, mostly too low, and misses). The 14 free-energy barriers to a layer's decomposition on metals were 51% off, mostly too high, which misses, and is no better than guessing one value for all (rev-vdW-DF2 was 50% off, and misses). The worst was four times too high, in a perfect layer that left its fragments no free site, and 3 more layers gave no value. The 10 chances that a precursor reacts at a collision were 4.2 decades off, too high in 8, which misses, and is no better than guessing one value for all (rev-vdW-DF2 was 4.0 decades off, too high in 8, and misses). About half of those references are our estimates from the dose that saturates a face, whereas the calculation is for its best site. The 12 chances that H₂ or CH₄ reacts at a collision with a metal were 1.6 decades off, too high in 12, which passes (rev-vdW-DF2 was 1.0 decades off, too high in 10, and passes). The 43 full layers' densities were 27% off, which misses. On metals the outcome was right for 42 of 43 molecules that react on heating, and 18 of 27 that leave whole, which misses. Another 5 of its slowest cases hadn't ended. No rate was checked for a precursor of Mo, Ru or Hf, on a native oxide, or for any precursor on a layer.", "In r²SCAN+rVV10, 39 bound states moved by 0.02 eV on average (1% of the binding), and by 0.2 eV at most. The tops of 34 fastest reactions moved by 0.11 eV (11% of the barrier): four were lower by 0.1 to 0.5 eV, and three were higher, the worst by 0.8 and 1.2 eV. Once a slower reaction's top fell by 0.5 eV, which made it the fastest. Both searches share their potentials and their rules for sites, so they can miss the same path.", "Outside the rates, energies are electronic ones, extrapolated to no smearing, with no zero-point, thermal or entropy terms and no spin–orbit coupling. They hold for this slab and coverage, and the slab's size wasn't varied for this case.", "The face is one ideal slab, without steps, defects or impurities other than any that its description names, and it carries one such molecule in each cell.", "These are calculated steps on ideal slabs, and no forecast of whether or where a film grows, even where the methods agree. A rule that we built on such steps called 22 of 50 published cases of selective deposition rightly (44%), where always saying “no selectivity” gets 25."], "binding": {"value": {"quantity": "adsorption energy, which is negative where it binds. With its sign turned it's the barrier to desorption, if none lies in the way of adsorption", "eV": {"r²SCAN+rVV10": -2.57, "optB88-vdW": -1.75, "rev-vdW-DF2": -1.79, "RPBE": -0.05}, "agreement": "The slab's 3 methods with dispersion agree on the sign, and span 0.82 eV, or 32% of r²SCAN+rVV10's value. RPBE, without dispersion, has the same sign as r²SCAN+rVV10."}, "relaxed_poses_above_the_lowest_in_r²SCAN+rVV10_eV": "0.00, 0.00, 0.00, 0.00, 0.00, 0.74. These are the relaxations' own energies, before any search for a lower magnetic state.", "held_by": "5 bonds between its Hf and the face's Cu and 4 bonds between its Cl and the face's Cu", "shortest_distances_Å": {"its Hf to the face's Cu": 2.73, "its Cl to the face's Cu": 2.32}, "its_most_stretched_bond": "Hf–Cl, by 7%", "states": {"the surface alone": {"bonded_neighbours_Å": {"Cu51": "11 Cu at 2.46 to 2.56", "Cu72": "Cu37 2.45, Cu51 2.46, Cu49 2.46, Cu58 2.46, Cu60 2.46, Cu63 2.52, Cu69 2.52"}, "bader_charges_e": {"Cu51": -0.01, "Cu72": 0.0}, "work_function_eV": 4.54, "d_band_centres_from_the_fermi_level_eV": {"Cu51": -2.87, "Cu72": -2.46}, "dipole_e_Å": -0.02}, "the free molecule": {"bonded_neighbours_Å": {"Hf73": "Cl77 2.30, Cl74 2.30, Cl76 2.30, Cl75 2.30"}, "bader_charges_e": {"Hf73": 2.39}, "homo_lumo_gap_eV": {"r²SCAN+rVV10": 5.88}}, "the bound molecule": {"bonded_neighbours_Å": {"Cu51": "11 Cu at 2.49 to 2.65, Hf73 2.73", "Cu72": "Cl74 2.33, Cu37 2.45, Cu58 2.45, Cu49 2.47, Cu51 2.49, Cu69 2.50, Cu60 2.52, Cu63 2.58, Hf73 2.82", "Hf73": "Cl75 2.47, Cl76 2.47, Cl74 2.47, Cl77 2.47, Cu51 2.73, Cu72 2.82, Cu71 2.82, Cu63 2.83, Cu62 2.83"}, "bader_charges_e": {"Cu51": -0.15, "Cu72": 0.07, "Hf73": 2.08, "sum over the atoms from the gas": -0.41}, "work_function_eV": 4.72, "dipole_e_Å": -0.18}}, "vibrations": {"method": "r²SCAN+rVV10, harmonic, with imaginary wavenumbers written as negative", "moving_atoms": "Cl4Hf", "zero_point_energy_less_the_reactants_eV": 0.02, "wavenumbers_per_cm": [290, 283, 280, 258, 184, 169, 148, 145, 132, 114, 105, 103, 59, 40, 34]}, "positions_Å": "Cu51 6.29 5.34 11.20; Cu62 7.59 3.48 12.25; Cu63 7.59 7.20 12.25; Cu71 5.00 3.48 12.24; Cu72 5.00 7.20 12.24; Hf73 6.28 5.34 13.93; Cl74 4.57 7.02 14.52; Cl75 7.99 7.02 14.53; Cl76 7.98 3.66 14.53; Cl77 4.57 3.66 14.52"}, "reactions": [{"sort": "scission of its Hf–Cl bond", "equation": "HfCl₄ → HfCl₃* + Cl*", "reacting_bonds": {"where_the_path's_search_began": "with the molecule's Hf brought to a Cu atom bonded to seven Cu, and its Cl to a Cu atom bonded to seven Cu", "bonds_to_break": ["Hf73–Cl75"], "pairs_that_the_search_drew_together": ["Hf73–Cu67", "Cl75–Cu70"]}, "outcome": "One saddle was found on the path. The product has a lower form, which a learned potential found and DFT relaxed, and the way to it wasn't calculated. The reaction energy is that form's.", "doubts": ["Some of these results are doubtful; see the notes after them."], "values": [{"quantity": "barrier, from the bound molecule to the highest saddle", "eV": {"r²SCAN+rVV10": 0.65, "optB88-vdW": 0.54, "rev-vdW-DF2": 0.57, "RPBE": 0.43}, "agreement": "The slab's 3 methods with dispersion span 0.11 eV, or 17% of r²SCAN+rVV10's value."}, {"quantity": "energy of the highest saddle, from the reactants apart", "eV": {"r²SCAN+rVV10": -1.93, "optB88-vdW": -1.21, "rev-vdW-DF2": -1.22, "RPBE": 0.38}, "agreement": "The slab's 3 methods with dispersion agree on the sign, and span 0.72 eV, or 37% of r²SCAN+rVV10's value. RPBE, without dispersion, has the opposite sign to r²SCAN+rVV10."}, {"quantity": "reaction energy with all the products on the surface, from the reactants apart", "eV": {"r²SCAN+rVV10": -2.03, "optB88-vdW": -1.36, "rev-vdW-DF2": -1.36, "RPBE": 0.15}, "agreement": "The slab's 3 methods with dispersion agree on the sign, and span 0.67 eV, or 33% of r²SCAN+rVV10's value. RPBE, without dispersion, has the opposite sign to r²SCAN+rVV10."}], "states": [{"state": "the path's start", "is": "a minimum", "energy_eV": -2.57, "lengths_Å": {"Hf73–Cl75": 2.47, "Hf73–Cu67": 2.83, "Cl75–Cu70": 2.32}, "bonded_neighbours_Å": {"Cu67": "Cl76 2.32, Cu55 2.45, Cu47 2.45, Cu58 2.48, Cu59 2.50, Cu64 2.50, Cu56 2.52, Cu70 2.59, Hf73 2.83", "Cu70": "Cl75 2.32, Cu38 2.44, Cu49 2.45, Cu58 2.47, Cu59 2.49, Cu61 2.50, Cu50 2.52, Cu67 2.59, Hf73 2.82", "Hf73": "Cl76 2.47, Cl77 2.47, Cl74 2.47, Cl75 2.47, Cu59 2.73, Cu71 2.81, Cu70 2.82, Cu68 2.83, Cu67 2.83", "Cl75": "Cu70 2.32, Hf73 2.47"}, "bader_charges_e": {"Cu67": 0.08, "Cu70": 0.07, "Hf73": 2.08, "Cl75": -0.62, "sum over the atoms from the gas": -0.41}, "work_function_eV": 4.72, "dipole_e_Å": -0.18, "other_bonds_since_the_reactants": "Cu59–Hf73, Cu67–Cl76, Cu68–Hf73, Cu68–Cl77, Cu70–Hf73, Cu71–Hf73 and Cu71–Cl74 formed"}, {"state": "the saddle", "is": "a saddle", "energy_eV": -1.93, "lengths_Å": {"Hf73–Cl75": 4.14, "Hf73–Cu67": 2.72, "Cl75–Cu70": 2.25}, "imaginary_wavenumber_per_cm": 15, "bonded_neighbours_Å": {"Cu67": "Cl76 2.42, Cu55 2.43, Cu58 2.43, Cu47 2.47, Cu64 2.51, Cu70 2.52, Cu59 2.53, Cu56 2.54, Hf73 2.72", "Cu70": "Cl75 2.25, Cu59 2.46, Cu38 2.49, Cu58 2.51, Cu49 2.52, Cu67 2.52, Cu50 2.54, Cu61 2.56", "Hf73": "Cl74 2.37, Cl76 2.40, Cl77 2.40, Cu68 2.54, Cu67 2.72, Cu59 2.85, Cu71 3.10, Cu56 3.11", "Cl75": "Cu61 2.24, Cu70 2.25"}, "bader_charges_e": {"Cu67": -0.01, "Cu70": 0.19, "Hf73": 2.07, "Cl75": -0.57, "sum over the atoms from the gas": -0.35}, "work_function_eV": 4.77, "dipole_e_Å": -0.2, "other_bonds_since_the_reactants": "Cu56–Hf73, Cu59–Hf73, Cu61–Cl75, Cu65–Cl77, Cu67–Cl76, Cu68–Hf73, Cu71–Hf73 and Cu71–Cl74 formed"}, {"state": "the path's end", "is": "a minimum", "energy_eV": -1.93, "lengths_Å": {"Hf73–Cl75": 4.47, "Hf73–Cu67": 2.72, "Cl75–Cu70": 2.25}, "bonded_neighbours_Å": {"Cu67": "Cl76 2.42, Cu58 2.43, Cu55 2.43, Cu47 2.47, Cu64 2.51, Cu70 2.53, Cu59 2.53, Cu56 2.54, Hf73 2.72", "Cu70": "Cl75 2.25, Cu59 2.48, Cu38 2.49, Cu49 2.50, Cu58 2.51, Cu67 2.53, Cu50 2.54, Cu61 2.55", "Hf73": "Cl77 2.38, Cl74 2.38, Cl76 2.40, Cu68 2.52, Cu67 2.72, Cu56 2.92, Cu59 3.01, Cu65 3.18", "Cl75": "Cu61 2.24, Cu70 2.25"}, "bader_charges_e": {"Cu67": -0.02, "Cu70": 0.21, "Hf73": 2.08, "Cl75": -0.57, "sum over the atoms from the gas": -0.34}, "work_function_eV": 4.78, "dipole_e_Å": -0.21, "other_bonds_since_the_reactants": "Cu56–Hf73, Cu59–Hf73, Cu61–Cl75, Cu65–Hf73, Cu65–Cl77, Cu67–Cl76, Cu68–Hf73 and Cu71–Cl74 formed"}, {"state": "the settled product", "bonded_neighbours_Å": {"Cu67": "Cu58 2.45, Cu47 2.45, Cu55 2.46, Cu56 2.46, Cu64 2.47, Cu59 2.48, Cu70 2.51, Hf73 2.77", "Cu70": "Cl75 2.24, Cu58 2.48, Cu59 2.49, Cu67 2.51, Cu38 2.51, Cu49 2.53, Cu50 2.55, Cu61 2.60", "Hf73": "Cl76 2.32, Cl77 2.41, Cl74 2.41, Cu67 2.77, Cu64 2.77, Cu56 2.80, Cu68 2.86, Cu65 2.87", "Cl75": "Cu61 2.24, Cu70 2.24"}, "bader_charges_e": {"Cu67": -0.16, "Cu70": 0.21, "Hf73": 2.08, "Cl75": -0.57}, "work_function_eV": 4.94, "dipole_e_Å": -0.3}], "vibrations_at_its_top": {"method": "r²SCAN+rVV10, harmonic, with imaginary wavenumbers written as negative", "moving_atoms": "Cl4Hf", "zero_point_energy_less_the_reactants_eV": 0.0, "wavenumbers_per_cm": [329, 312, 304, 256, 154, 136, 108, 98, 95, 84, 76, 61, 52, 44, -7]}, "positions_Å": {"the saddle": "Cu61 7.57 0.00 12.30; Cu65 0.05 3.56 12.34; Cu67 2.50 -0.17 12.25; Cu70 5.02 -0.03 12.30; Cu71 4.99 3.57 12.34; Hf73 2.79 2.01 13.85; Cl74 4.69 3.10 14.75; Cl75 6.31 -0.15 14.15; Cl76 2.42 -0.21 14.67; Cl77 0.80 3.07 14.68", "the settled product": "Cu61 7.59 -0.02 12.32; Cu65 -0.04 3.63 12.25; Cu67 2.49 -0.05 12.21; Cu68 2.55 3.64 12.25; Cu70 5.00 -0.02 12.32; Hf73 1.27 1.72 13.95; Cl74 3.12 3.16 14.51; Cl75 6.29 0.12 14.14; Cl76 1.28 0.03 15.53; Cl77 -0.59 3.15 14.52"}, "notes_on_the_results": {"doubts": ["At the saddle none of the step's own bonds is clearly forming or breaking: each is either well beyond a bond's length or little changed by the unstable mode, in which Cl77 moves most. So it's either a very loose saddle or that of another motion on the way, such as a group's turning. Values that rest on it are this path's, and a better path may lie lower."]}}], "rates": {"about": "Rates are by transition-state theory, from each named method's energies on r²SCAN+rVV10's structures, with a value for each temperature. The spread is the range of the methods' logarithms. rev-vdW-DF2 and optB88-vdW are close kin, so their agreement shows little. Gases are ideal, with their translation, rigid rotation, symmetry number and spin. Calculated vibrations are r²SCAN+rVV10's harmonic ones, of the whole molecule and of the surface's light atoms that it engages. A small imaginary one counts as real, and any under 50 cm⁻¹ is raised to that. Every site is taken to cover 0.2 nm², to match the calculated one, to ignore its neighbours and to trap each molecule that strikes it while it's empty. Desorption follows from that by detailed balance. “At once” marks a constant over kT/h, about 10¹³ s⁻¹, where this theory fails and no spread is given. A reaction's rate is how fast an unreacted site is converted for good, if that were its only reaction. A product can fall back until its by-product leaves, or until a further step uses it up, which is assumed to take a second. Only the time that a site spends unreacted is counted, so a rate can exceed that step's. The rate includes the wait for a molecule, so it can't exceed the collisions, and methods that all reach that limit may still differ on the barrier. Tunnelling, other conformers and a weakly bound molecule's free gliding are left out, so the spread isn't the whole error. These are single steps on an ideal face, and not rates of growth.", "celsius": [150, 250, 350, 450], "gas_pressure_Pa": 10, "log10_collisions_with_a_site_per_second": [4.2, 4.1, 4.1, 4.0], "the_whole_molecule": {"vibrations": "calculated", "entropy_of_adsorption_J_per_mol_K_at_250_C_and_1_bar": -182, "desorption": {"log10_prefactor_per_second_at_250_C": 17.4, "arrhenius_activation_energy_eV_at_250_C": {"r²SCAN+rVV10": 2.46, "rev-vdW-DF2": 1.68, "optB88-vdW": 1.64}, "log10_rate_constant_per_second": {"r²SCAN+rVV10": [-12.0, -6.3, -2.5, 0.2], "rev-vdW-DF2": [-2.6, 1.2, 3.8, 5.6], "optB88-vdW": [-2.2, 1.6, 4.1, 5.9], "spread": [9.8, 7.9, 6.6, 5.7]}}, "log10_share_of_sites_taken_if_it_did_not_react": {"r²SCAN+rVV10": [0.0, 0.0, 0.0, 0.0], "rev-vdW-DF2": [0.0, 0.0, -0.2, -1.6], "optB88-vdW": [0.0, 0.0, -0.3, -1.9], "spread": [0.0, 0.0, 0.3, 1.9]}}, "reactions": [{"equation": "HfCl₄ → HfCl₃* + Cl*", "note": "By r²SCAN+rVV10 at 150 °C its product mostly falls back, so its rate rests on the assumed further step, and would be higher if that is quicker, as when its parts move apart on the metal or one of them desorbs.", "vibrations": "calculated", "over_its_transition_state_from_the_bound_molecule": {"log10_prefactor_per_second_at_250_C": 13.2, "arrhenius_activation_energy_eV_at_250_C": {"r²SCAN+rVV10": 0.64, "rev-vdW-DF2": 0.57, "optB88-vdW": 0.54}, "log10_rate_constant_per_second": {"r²SCAN+rVV10": [5.5, 7.0, 8.0, 8.7], "rev-vdW-DF2": [6.5, 7.8, 8.6, 9.3], "optB88-vdW": [6.8, 8.1, 8.9, 9.5], "spread": [1.3, 1.1, 0.9, 0.8]}}, "log10_reverse_rate_constant_per_second": {"r²SCAN+rVV10": [10.7, 10.9, 11.1, 11.2], "rev-vdW-DF2": [10.4, 10.7, 10.9, 11.0], "optB88-vdW": [10.3, 10.6, 10.9, 11.0], "spread": [0.4, 0.3, 0.2, 0.2]}, "log10_rate_of_first_reaching_its_product_per_site_per_second": {"r²SCAN+rVV10": [4.1, 4.1, 4.1, 4.0], "rev-vdW-DF2": [4.2, 4.1, 4.1, 4.0], "optB88-vdW": [4.2, 4.1, 4.1, 4.0], "spread": [0.1, 0.0, 0.0, 0.0]}, "log10_rate_per_site_per_second": {"r²SCAN+rVV10": [-5.2, -3.9, -3.1, -2.5], "rev-vdW-DF2": [-3.9, -2.9, -2.4, -3.4], "optB88-vdW": [-3.5, -2.6, -2.3, -3.4], "spread": [1.7, 1.3, 0.8, 0.9]}}]}, "run_times": ["placing of the adsorbate's starts, by geometry alone: 2 s on 4 vCPUs (AMD EPYC).", "relaxations with a learned potential, and not DFT, 2 runs (77 atoms): 5 to 33 s each on one shared H100.", "anneals by molecular dynamics, and relaxations with a learned potential, and not DFT, 2 runs (77 atoms): 55 to 64 s each on one shared H100.", "search for poses with the learned potential PET-MAD-S 1.6.0 and D3 (77 atoms): 796 s on 16 vCPUs (Intel Xeon).", "r²SCAN+rVV10 relaxation, with the learned potential PET-MAD choosing the steps (72 atoms): 92 s on 16 vCPUs (AMD EPYC).", "r²SCAN+rVV10 single point, with a search for lower electronic states (72 atoms): 529 s on 16 vCPUs (AMD EPYC).", "r²SCAN+rVV10 relaxation of a molecule in the DFT code, with the learned potential PET-MAD choosing the steps (5 atoms): 25 s on 8 vCPUs (AMD EPYC).", "r²SCAN+rVV10 single point of a molecule in the DFT code, with a search for lower electronic states (5 atoms): 30 s on 8 vCPUs (AMD EPYC).", "r²SCAN+rVV10 relaxation, with the learned potential PET-MAD choosing the steps, 7 runs (77 atoms): 146 to 380 s each on 32 vCPUs (AMD EPYC, Intel Xeon).", "r²SCAN+rVV10 single point, with a search for lower electronic states, 5 runs (77 atoms): 337 to 1,039 s each on 32 vCPUs (AMD EPYC, Intel Xeon).", "search for the step's paths with the learned potential PET-MAD and D3(BJ) (77 atoms): 1,213 s on 16 vCPUs (Intel Xeon).", "r²SCAN+rVV10 search for saddles and their ends in the DFT code, with the learned potential PET-MAD choosing the steps (77 atoms): 3,720 s on 32 vCPUs (Intel Xeon).", "rev-vdW-DF2 single point, with a search for lower electronic states, 2 runs (77 atoms): 311 to 665 s each on 32 vCPUs (AMD EPYC, Intel Xeon).", "optB88-vdW single point, with a search for lower electronic states, 2 runs (77 atoms): 215 to 307 s each on 32 vCPUs (AMD EPYC).", "RPBE single point, with a search for lower electronic states, 2 runs (77 atoms): 267 to 395 s each on 32 vCPUs (AMD EPYC).", "rev-vdW-DF2 single point of a molecule in the DFT code, with a search for lower electronic states (5 atoms): 24 s on 8 vCPUs (AMD EPYC).", "optB88-vdW single point of a molecule in the DFT code, with a search for lower electronic states (5 atoms): 24 s on 8 vCPUs (AMD EPYC).", "RPBE single point of a molecule in the DFT code, with a search for lower electronic states (5 atoms): 12 s on 8 vCPUs (AMD EPYC).", "rev-vdW-DF2 single point, with a search for lower electronic states (72 atoms): 279 s on 16 vCPUs (AMD EPYC).", "optB88-vdW single point, with a search for lower electronic states (72 atoms): 293 s on 16 vCPUs (AMD EPYC).", "RPBE single point, with a search for lower electronic states (72 atoms): 268 s on 16 vCPUs (AMD EPYC).", "rev-vdW-DF2 single points on 3 structures in the DFT code, with a search for lower electronic states (77 atoms): 1,912 s on 32 vCPUs (Intel Xeon).", "optB88-vdW single points on 3 structures in the DFT code, with a search for lower electronic states (77 atoms): 2,173 s on 32 vCPUs (Intel Xeon).", "RPBE single points on 3 structures in the DFT code, with a search for lower electronic states (77 atoms): 2,954 s on 32 vCPUs (Intel Xeon).", "r²SCAN+rVV10 force constants by finite differences in the DFT code, 3 runs (77 atoms): 1,212 to 6,370 s each on 32 vCPUs (AMD EPYC, Intel Xeon).", "r²SCAN+rVV10 force constants by finite differences in the DFT code (5 atoms): 136 s on 8 vCPUs (Intel Xeon)."]}